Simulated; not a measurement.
{"formula": "La3Al5O12", "space_group": "Ia-3d", "property": "orbital make-up of the electronic states", "method": {"name": "r²SCAN, with Löwdin's projections of the states", "program": "our DFT code", "known_error": "In our tests on 61 crystals, our DFT code and VASP agreed within 0.05 eV on a centre and 1 point on a share nine times in ten, but another choice of orbitals often changes a share by 10 to 60% of itself, and typically moves a centre by 0.1 eV, or by 0.3 for an early metal's d and 0.7 for a metal's p."}, "notes": ["Our DFT code projects the states on free atoms' orbitals, made orthogonal by Löwdin's method, and our own script averages over energy, so counts and shares are approximate.", "A shell's centre is the mean energy of the middle 80% of its filled states, over all its element's atoms, and its marks are the means around their 10% and 90% points. Its count includes its share of the bonds, so a formally empty shell has one too.", "What a shell has below the lowest energy that is counted, as in the 2s bands of N, O and F, is left out, so its count can be short.", "Energies are from the valence-band top, and states are counted down to −12 eV. A shell may have gaps between its marks, so its centre is a mean and needn't be a level. Weight in a distant band can pull a mark far out, and the centre too.", "The shares of the highest filled and the lowest empty state are means over any states that are degenerate with them. Those within 0.3 eV can differ, since a flatter band nearby can outweigh that state.", "The rest of the states lies in shells that aren't named, such as most elements' outer s, or in no orbital, as between the atoms. Most metals' empty p shells aren't projected on, so their neighbours' counts and shares take in part of that weight.", "The d shell of La is wide enough to take in part of the neighbours' states, so its weight in the filled states can be too high.", "The f shell of La is empty in the free atom, so its count is mixed in from other states, and its weight in the filled states depends much on the projection.", "r²SCAN puts the empty f levels of La too low, so their share of the lowest empty states can be too high.", "The remaining notes are on the crystal's structure and ground state.", "The gap in r²SCAN is typically 20 to 30% too narrow, by our tests."], "values": {"filled_shells": {"La 5d": {"electrons_per_atom": 1.1, "centre_eV": -2.45, "lower_mark_eV": -4.6, "upper_mark_eV": -0.9}, "La 4f": {"electrons_per_atom": 0.2, "centre_eV": -1.47, "lower_mark_eV": -3.9, "upper_mark_eV": -0.4}, "Al 3p": {"electrons_per_atom": 0.7, "centre_eV": -3.23, "lower_mark_eV": -4.6, "upper_mark_eV": -1.8}, "O 2p": {"electrons_per_atom": 5.0, "centre_eV": -2.03, "lower_mark_eV": -4.4, "upper_mark_eV": -0.5}}, "shares_within_0.3_eV_of_the_valence_band_top_percent": {"O 2p": 92, "La 4f": 1, "La 5d": 1, "Al 3p": 1, "the rest": 5}, "shares_within_0.3_eV_of_the_conduction_band_bottom_percent": {"La 5d": 79, "O 2p": 11, "La 4f": 4, "Al 3p": 1, "the rest": 5}, "shares_of_the_highest_filled_state_percent": {"O 2p": 91, "Al 3p": 2, "the rest": 7}, "shares_of_the_lowest_empty_state_percent": {"La 5d": 84, "O 2p": 11, "Al 3p": 2, "La 4f": 1, "the rest": 2}}, "structure": {"cell": {"a": 12.4}, "sites": [["La", "24c", 0.125, 0, 0.25], ["Al", "16a", 0, 0, 0], ["Al", "24d", 0.375, 0, 0.25], ["O", "96h", 0.0343, 0.0447, 0.6471]], "relaxed_in": "r²SCAN", "starting_structure": "a calculated one from the Materials Project"}, "ground_state": {"method": "r²SCAN", "program": "our DFT code", "energy_above_hull_meV_per_atom": 70, "magnetic_order": "none"}, "run_times": {"this_property": ["Our DFT code, r²SCAN single point with density of states (80 atoms, 3×3×3 k-mesh, 7×7×7 k-mesh for the density of states): 2.1 min on 16 vCPUs (AMD EPYC)."]}}